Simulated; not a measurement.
{"formula": "BaIrO3", "space_group": "Pm-3m", "property": "sound speeds, the Debye temperature, and rough estimates of the thermal conductivity", "method": {"name": "Christoffel's equation for sound, starting from the crystal as relaxed in BEEF-vdW", "program": "VASP 6.6.1", "run_in": "BEEF-vdW", "by_quantity": ["Debye temperature, longitudinal speed of sound, transverse speed of sound: BEEF-vdW, from the elastic constants"], "in_general": "The elastic constants, from strained cells in the ground state's own method, give the speeds and the Debye temperature. Cahill's model gives the conductivity of a glass, and Slack's formula a rough one for the crystal, with no scattering calculated and the anharmonicity guessed from Poisson's ratio. In our test on 51 measured crystals, with r²SCAN's elastic constants, Slack's was typically off by a factor of 2.6, either way. The ground state's own program gives the stresses. Our own scripts fit the elastic constants to them, and apply the published formulas."}, "values": {"longitudinal_sound_speed_of_a_polycrystal_in_km/s": 5.06, "shear_sound_speed_of_a_polycrystal_in_km/s": 2.58, "Debye_mean_of_the_sound_speeds_in_km/s": 2.88, "highest_sound_speed_in_any_direction_in_km/s": 5.22, "lowest_sound_speed_in_any_direction_in_km/s": 2.27, "acoustic_impedance_of_a_polycrystal_in_MRayl": 46.7, "Debye_temperature_from_the_elastic_constants_in_K": 360, "least_lattice_thermal_conductivity_at_300_K_by_Cahill's_model_in_W/(m_K)": 0.9, "lattice_thermal_conductivity_at_300_K_by_Slack's_formula_in_W/(m_K)": null}, "structure": {"cell": {"a": 4.08}, "sites": [["Ba", "1a", 0, 0, 0], ["Ir", "1b", 0.5, 0.5, 0.5], ["O", "3c", 0, 0.5, 0.5]], "relaxed_in": "BEEF-vdW", "starting_structure": "a calculated one from the Materials Project"}, "notes_on_the_results": {"notes": ["Sound, from the elastic constants by VASP's BEEF-vdW: in a polycrystal 5.06 km/s lengthwise and 2.58 in shear, from a bulk modulus of 154 GPa, a shear modulus of 61.5 GPa and a density of 9.23 g/cm³. Its acoustic impedance is 46.7 MRayl.", "The three waves' speeds in km/s are 4.86, 2.81 and 2.81 along a. Over all directions they range from 2.27 to 5.22.", "Debye temperature: 360 K, from a mean speed of 2.88 km/s, which is over the single crystal's directions and weights the slowest waves most.", "Cahill's model gives 0.90 W/(m K) at 300 K for the conductivity that its lattice would have as a glass, which is roughly the least that it could have.", "In BEEF-vdW it is a metal, whose electrons carry and scatter heat, so Slack's estimate is left out."]}, "run_times": {"this_calculation": ["The learned potential PET-OMat, finite-difference Hessian to precondition DFT's relaxation, 2 runs (5 atoms): 1 to 2 s each on 4 vCPUs (Intel Xeon).", "VASP, BEEF-vdW relaxation in a fixed cell for the elastic constants, 2 runs (5 atoms, 17×17×17 k-mesh, 1 step): 2.9 to 4.8 min each on 16 vCPUs.", "Together these used 2.0 vCPU-hours."]}}